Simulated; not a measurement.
{"material": "amorphous Al₀.₅Si₀.₅O₀.₇N₀.₇ on Si", "family": "amorphous insulators on silicon, germanium and other cubic channels", "design": {"channel": "Si", "host": "Al", "guest": "Si", "share": 0.5, "nitrogen": 0.5}, "what": "one periodic stack of amorphous Al₀.₅Si₀.₅O₀.₇N₀.₇ and Si(001), with two interfaces", "formula": "Al30N48O49Si118", "method": "A stack is periodic, with two abrupt interfaces on Si(001), and has no native oxide, interlayer, hydrogen or fixed charge. The insulator has just enough extra anions to take the electrons of the faces' cut bonds. The insulator was melted and quenched between the faces by the learned potential PET-MAD, with every mass set to 25 u, under restraints that keep the channel whole, its back bonds free of anions, the anions apart and the film unpolarised. Then r²SCAN relaxed it for up to about eight steps at one k-point, with the channel's inner planes held, and lined up the two sides by the potentials at their atoms. The insulator's edges are medians over 6 cells of the glass alone, which PET-MAD quenched and r²SCAN relaxed. They are from PBE0 with 1/ε∞ of exact exchange, in one snapshot of PET-MAD's zero-point and 300 K vibrations. The channel's edges are HSE06's at r²SCAN's lattice, with the valence edge raised as spin–orbit coupling raises r²SCAN's. The code is our DFT code, but for the channel's lattice and spin–orbit shift and the glass's ε∞, which are VASP's.", "check_against_measurements": {"summary": "This method failed its check, against internal photoemission from one group on 12 channels and photoemission from seven groups on silicon. Between channels, a change in the insulator's conduction edge over the channel's valence edge was 0.68 eV off (root mean square), where 0.5 was allowed and predicting no change gives 0.70. A change of insulator was 0.69 eV off for electrons, against 0.64, and 0.87 for holes, against 0.92. Without silica, both were about twice as far off as predicting no change. Against internal photoemission, the conduction edges of insulators other than silica lay 0.5 eV too low on silicon, on average, and 0.5 eV too high on germanium. Barriers for holes were 0.7 eV too high on average, and Al₂O₃'s and HfO₂'s on silicon 0.9 to 2.3 eV too high. Nine of the alloy channels weren't compared, SiGe among them. The channel's gap, which the barrier for electrons subtracts, is unchecked, as are the density, the permittivity and the bonds.", "properties": {}}, "caveats": ["The potential feels no long-range field, and it sets where the ions near the interface end up, and so the interface's dipole. Melting eight pairs again in r²SCAN moved their mean barriers by up to 0.7 eV, and the standard errors leave that out.", "A stack has a gap if r²SCAN gives it over 0.3 eV at its one k-point. The others are averaged in, and the mean is unsound if they are the majority.", "By our own rule, a cell is partly crystallised if its cations' strongest Bragg peak is over half a perfect crystal's. Glassy ones have 0.15 to 0.4 of it, and some lie between.", "The hybrid's gaps of these glasses can miss those of real films by about 2 eV either way. Silica's is 9.9 eV against a measured 8.9 (Afanas'ev and Stesmans, 2000)."], "against_photoemission": "This very pair wasn't compared. In the check's Si₀.₅₇Hf₀.₄₃O₁.₂₆N₀.₄₉ on Si, the insulator's conduction edge over the channel's valence edge is 0.38 eV above one group's measured value, and the barrier for holes is 0.60 eV above one group's measured value. Nitrogen moves the valence edge, and this design may miss by another amount.", "this_stack": {"electron_barrier_ev": 1.498, "hole_barrier_ev": 3.242, "r2scan_gap_at_one_k_point_ev": 0.509}, "mean_of_all_stacks": {"electron_barrier_ev": 1.445, "hole_barrier_ev": 3.295, "percent_with_a_gap": 50.0}, "partly_crystallised": false, "strongest_bragg_peak_of_the_cations": 0.283, "mean_atom_of_the_channel_faces": {"bonds_to_insulator_anions": 1.938, "bonds_to_insulator_cations": 0.25, "bonds_along_the_face": 0.0, "share_with_under_four_bonds": 0.062}, "largest_force_left_ev_angstrom": 0.076, "quench_ps": 13.8, "structure_from_learned_potential": {"lattice_angstrom": [[10.88, 0.0, 0.0], [0.0, 10.88, 0.0], [0.0, 0.0, 31.644]], "sites_fractional": [["Si", 0.0056, 0.9988, 0.4194], ["Si", 0.2822, 0.2639, 0.4398], ["Si", 0.0369, 0.5248, 0.4377], ["Si", 0.2199, 0.7311, 0.4231], ["Si", 0.5363, 0.0374, 0.4307], ["Si", 0.7457, 0.2478, 0.4189], ["Si", 0.485, 0.4851, 0.4422], ["Si", 0.7583, 0.8007, 0.4309], ["Si", 0.1368, 0.3775, 0.3934], ["Si", 0.3824, 0.1354, 0.3892], ["Si", 0.1224, 0.8674, 0.3779], ["Si", 0.3794, 0.6186, 0.3911], ["Si", 0.6165, 0.3894, 0.3885], ["Si", 0.8882, 0.1371, 0.3798], ["Si", 0.6193, 0.8859, 0.3846], ["Si", 0.8756, 0.6314, 0.396], ["Si", 0.0147, 0.2651, 0.3431], ["Si", 0.2572, 0.0042, 0.3444], ["Si", 0.9879, 0.7425, 0.3426], ["Si", 0.2552, 0.4986, 0.3459], ["Si", 0.5017, 0.2562, 0.3439], ["Si", 0.7535, 0.0048, 0.3422], ["Si", 0.4971, 0.7484, 0.3455], ["Si", 0.7537, 0.5083, 0.3476], ["Si", 0.125, 0.125, 0.3008], ["Si", 0.375, 0.375, 0.3008], ["Si", 0.125, 0.625, 0.3008], ["Si", 0.375, 0.875, 0.3008], ["Si", 0.625, 0.125, 0.3008], ["Si", 0.875, 0.375, 0.3008], ["Si", 0.625, 0.625, 0.3008], ["Si", 0.875, 0.875, 0.3008], ["Si", 0.0, 0.0, 0.2579], ["Si", 0.25, 0.25, 0.2579], ["Si", 0.0, 0.5, 0.2579], ["Si", 0.25, 0.75, 0.2579], ["Si", 0.5, 0.0, 0.2579], ["Si", 0.75, 0.25, 0.2579], ["Si", 0.5, 0.5, 0.2579], ["Si", 0.75, 0.75, 0.2579], ["Si", 0.125, 0.375, 0.2149], ["Si", 0.375, 0.125, 0.2149], ["Si", 0.125, 0.875, 0.2149], ["Si", 0.375, 0.625, 0.2149], ["Si", 0.625, 0.375, 0.2149], ["Si", 0.875, 0.125, 0.2149], ["Si", 0.625, 0.875, 0.2149], ["Si", 0.875, 0.625, 0.2149], ["Si", 0.0, 0.25, 0.1719], ["Si", 0.25, 0.0, 0.1719], ["Si", 0.0, 0.75, 0.1719], ["Si", 0.25, 0.5, 0.1719], ["Si", 0.5, 0.25, 0.1719], ["Si", 0.75, 0.0, 0.1719], ["Si", 0.5, 0.75, 0.1719], ["Si", 0.75, 0.5, 0.1719], ["Si", 0.125, 0.125, 0.1289], ["Si", 0.375, 0.375, 0.1289], ["Si", 0.125, 0.625, 0.1289], ["Si", 0.375, 0.875, 0.1289], ["Si", 0.625, 0.125, 0.1289], ["Si", 0.875, 0.375, 0.1289], ["Si", 0.625, 0.625, 0.1289], ["Si", 0.875, 0.875, 0.1289], ["Si", 0.0052, 0.9986, 0.0857], ["Si", 0.2498, 0.2502, 0.0849], ["Si", 0.9988, 0.4981, 0.0832], ["Si", 0.2505, 0.7457, 0.0851], ["Si", 0.5098, 0.9965, 0.0881], ["Si", 0.7471, 0.2532, 0.0844], ["Si", 0.4964, 0.501, 0.0857], ["Si", 0.7562, 0.7456, 0.0867], ["Si", 0.1327, 0.3821, 0.0377], ["Si", 0.3947, 0.1301, 0.0482], ["Si", 0.1416, 0.8828, 0.0419], ["Si", 0.3672, 0.6145, 0.0401], ["Si", 0.6274, 0.3892, 0.0412], ["Si", 0.8646, 0.1119, 0.0436], ["Si", 0.6391, 0.8766, 0.0451], ["Si", 0.8729, 0.6248, 0.0396], ["Si", 0.0024, 0.235, 0.01], ["Si", 0.3074, 0.9852, 0.0027], ["Si", 0.9994, 0.7664, 0.004], ["Si", 0.2807, 0.4676, 0.9853], ["Si", 0.4975, 0.2679, 0.0008], ["Si", 0.783, 0.9615, 0.9937], ["Si", 0.5019, 0.7545, 0.0091], ["Si", 0.7036, 0.5484, 0.9962], ["Si", 0.2138, 0.3468, 0.663], ["O", 0.6733, 0.7547, 0.738], ["Si", 0.9716, 0.2079, 0.91], ["Si", 0.9937, 0.3615, 0.7149], ["O", 0.1002, 0.3457, 0.797], ["N", 0.2723, 0.3953, 0.8494], ["N", 0.0168, 0.9965, 0.7896], ["O", 0.1499, 0.3021, 0.6196], ["Al", 0.6592, 0.3025, 0.5599], ["O", 0.7397, 0.1985, 0.6777], ["N", 0.8252, 0.0335, 0.5223], ["O", 0.9345, 0.4453, 0.7551], ["N", 0.5107, 0.9379, 0.7295], ["O", 0.6543, 0.3591, 0.8499], ["Si", 0.6084, 0.4968, 0.851], ["N", 0.5772, 0.2096, 0.5229], ["Al", 0.8634, 0.4115, 0.5065], ["Si", 0.4618, 0.9095, 0.6783], ["O", 0.9052, 0.5828, 0.626], ["Al", 0.6073, 0.0781, 0.9225], ["N", 0.7099, 0.6044, 0.8747], ["O", 0.1205, 0.5848, 0.8059], ["Si", 0.447, 0.6537, 0.5188], ["Al", 0.8166, 0.0756, 0.656], ["Si", 0.8248, 0.5065, 0.6578], ["O", 0.3192, 0.4598, 0.6569], ["Si", 0.6566, 0.2919, 0.6515], ["N", 0.5097, 0.5658, 0.7068], ["Si", 0.8843, 0.9253, 0.486], ["O", 0.3917, 0.8594, 0.5881], ["N", 0.0172, 0.2107, 0.7267], ["Si", 0.2993, 0.969, 0.5755], ["N", 0.4154, 0.8715, 0.983], ["N", 0.6126, 0.8164, 0.8318], ["Si", 0.7431, 0.7444, 0.8481], ["Si", 0.4333, 0.0464, 0.7601], ["O", 0.9727, 0.5126, 0.9294], ["Al", 0.462, 0.7799, 0.8499], ["N", 0.8016, 0.5741, 0.519], ["N", 0.7619, 0.6005, 0.6946], ["Al", 0.3289, 0.5219, 0.8844], ["N", 0.3157, 0.6723, 0.8465], ["Al", 0.7211, 0.1718, 0.498], ["O", 0.0019, 0.2031, 0.9613], ["O", 0.2728, 0.0699, 0.9616], ["O", 0.3931, 0.0958, 0.5669], ["O", 0.7074, 0.4256, 0.6388], ["N", 0.7265, 0.8466, 0.4814], ["N", 0.4827, 0.0577, 0.8103], ["Si", 0.0927, 0.5966, 0.93], ["O", 0.4642, 0.9899, 0.9056], ["Al", 0.5878, 0.8826, 0.5115], ["O", 0.3072, 0.6189, 0.528], ["O", 0.8976, 0.8652, 0.9867], ["N", 0.0374, 0.6526, 0.555], ["Si", 0.6488, 0.5671, 0.5317], ["O", 0.2635, 0.8259, 0.9187], ["O", 0.1249, 0.4147, 0.6971], ["O", 0.4498, 0.7919, 0.4981], ["N", 0.0607, 0.1488, 0.5476], ["Si", 0.6255, 0.6811, 0.6936], ["Si", 0.9668, 0.874, 0.6925], ["O", 0.0755, 0.6998, 0.9664], ["N", 0.8561, 0.0643, 0.6007], ["Si", 0.7873, 0.9419, 0.5715], ["Al", 0.1656, 0.1293, 0.7164], ["Si", 0.9046, 0.1452, 0.5551], ["N", 0.5327, 0.1797, 0.9584], ["N", 0.6994, 0.0773, 0.8678], ["Al", 0.1396, 0.1578, 0.5977], ["Al", 0.5362, 0.0788, 0.5965], ["N", 0.0282, 0.0242, 0.4719], ["O", 0.9282, 0.4781, 0.8401], ["N", 0.2372, 0.5293, 0.936], ["Al", 0.9777, 0.7152, 0.6068], ["O", 0.8756, 0.9127, 0.4308], ["Al", 0.9004, 0.872, 0.784], ["Si", 0.2515, 0.6611, 0.7949], ["N", 0.8248, 0.2774, 0.5437], ["O", 0.3385, 0.8912, 0.8487], ["N", 0.8482, 0.7989, 0.574], ["Si", 0.4525, 0.4549, 0.6767], ["Al", 0.427, 0.1476, 0.5118], ["Al", 0.4695, 0.5378, 0.7619], ["N", 0.2006, 0.0108, 0.6154], ["Si", 0.43, 0.1798, 0.6837], ["O", 0.9511, 0.7949, 0.4965], ["N", 0.2767, 0.2179, 0.6845], ["O", 0.9004, 0.3908, 0.6773], ["O", 0.2322, 0.7852, 0.7703], ["Al", 0.3677, 0.1927, 0.945], ["Al", 0.344, 0.9094, 0.4868], ["Si", 0.2233, 0.7947, 0.8701], ["O", 0.562, 0.542, 0.8047], ["Al", 0.7631, 0.238, 0.8542], ["N", 0.4834, 0.0077, 0.481], ["O", 0.4895, 0.7536, 0.9075], ["Al", 0.8297, 0.6736, 0.7431], ["Si", 0.175, 0.909, 0.6568], ["Si", 0.2256, 0.2526, 0.8664], ["Si", 0.9481, 0.3767, 0.8022], ["Al", 0.3755, 0.0521, 0.8551], ["Si", 0.2066, 0.4464, 0.8047], ["Al", 0.9376, 0.1367, 0.7705], ["N", 0.9579, 0.0617, 0.8885], ["O", 0.7916, 0.3004, 0.4656], ["O", 0.4638, 0.1734, 0.734], ["N", 0.368, 0.3403, 0.9772], ["N", 0.859, 0.7172, 0.81], ["Al", 0.6861, 0.9192, 0.7298], ["Si", 0.4062, 0.8648, 0.93], ["Al", 0.5433, 0.7987, 0.5976], ["N", 0.8697, 0.2446, 0.8073], ["Si", 0.8988, 0.6989, 0.5336], ["O", 0.3143, 0.8677, 0.6741], ["Si", 0.1418, 0.0792, 0.5058], ["O", 0.2078, 0.1159, 0.8418], ["Si", 0.816, 0.9912, 0.8954], ["N", 0.5366, 0.5548, 0.488], ["N", 0.2612, 0.1767, 0.4853], ["N", 0.5123, 0.3164, 0.6717], ["Al", 0.1519, 0.92, 0.7575], ["N", 0.2334, 0.9596, 0.5268], ["N", 0.8481, 0.2938, 0.9005], ["N", 0.6246, 0.9408, 0.5723], ["N", 0.1391, 0.6345, 0.4566], ["O", 0.3853, 0.3719, 0.4519], ["N", 0.7434, 0.0003, 0.9441], ["O", 0.6241, 0.2192, 0.6069], ["N", 0.5636, 0.6835, 0.5553], ["O", 0.4964, 0.516, 0.8886], ["O", 0.6647, 0.1279, 0.442], ["O", 0.2738, 0.0402, 0.7547], ["N", 0.8234, 0.9485, 0.691], ["Al", 0.5976, 0.6202, 0.9226], ["N", 0.953, 0.7861, 0.7369], ["N", 0.0474, 0.8138, 0.6488], ["O", 0.6219, 0.4517, 0.5613], ["Al", 0.1528, 0.636, 0.5159], ["O", 0.7217, 0.4964, 0.9471], ["N", 0.3087, 0.5267, 0.7727], ["Al", 0.8365, 0.459, 0.9074], ["O", 0.1034, 0.2667, 0.8938], ["O", 0.1091, 0.865, 0.8498], ["Al", 0.067, 0.0193, 0.8457], ["O", 0.9981, 0.4484, 0.4799], ["N", 0.5957, 0.658, 0.9793], ["O", 0.2736, 0.8557, 0.4437], ["O", 0.0922, 0.6656, 0.8828], ["Al", 0.9888, 0.6298, 0.8375], ["O", 0.756, 0.9688, 0.7795], ["N", 0.1031, 0.9713, 0.7022], ["O", 0.8185, 0.8473, 0.8782], ["N", 0.5588, 0.7871, 0.6585], ["N", 0.481, 0.0554, 0.6531], ["Al", 0.6331, 0.9853, 0.822], ["O", 0.3515, 0.1986, 0.8895]]}, "structure_after_r2scan": {"lattice_angstrom": [[10.88, 0.0, 0.0], [0.0, 10.88, 0.0], [0.0, 0.0, 31.644]], "sites_fractional": [["Si", 0.0006, 0.9922, 0.4196], ["Si", 0.2759, 0.2604, 0.4394], ["Si", 0.0296, 0.5206, 0.4373], ["Si", 0.215, 0.7252, 0.4229], ["Si", 0.53, 0.0338, 0.4297], ["Si", 0.7412, 0.2424, 0.4187], ["Si", 0.4777, 0.4806, 0.442], ["Si", 0.7535, 0.7952, 0.4299], ["Si", 0.1314, 0.3749, 0.3935], ["Si", 0.3778, 0.1338, 0.3892], ["Si", 0.1198, 0.8636, 0.3779], ["Si", 0.3759, 0.6156, 0.3916], ["Si", 0.6135, 0.3862, 0.389], ["Si", 0.8861, 0.1339, 0.3802], ["Si", 0.6151, 0.8827, 0.3843], ["Si", 0.8712, 0.6277, 0.3959], ["Si", 0.0121, 0.2622, 0.3429], ["Si", 0.2545, 0.0015, 0.3443], ["Si", 0.9851, 0.7403, 0.3423], ["Si", 0.2522, 0.4962, 0.3458], ["Si", 0.4993, 0.2537, 0.3438], ["Si", 0.7509, 0.0021, 0.3422], ["Si", 0.4941, 0.7449, 0.3451], ["Si", 0.7509, 0.5051, 0.3471], ["Si", 0.125, 0.125, 0.3008], ["Si", 0.375, 0.375, 0.3008], ["Si", 0.125, 0.625, 0.3008], ["Si", 0.375, 0.875, 0.3008], ["Si", 0.625, 0.125, 0.3008], ["Si", 0.875, 0.375, 0.3008], ["Si", 0.625, 0.625, 0.3008], ["Si", 0.875, 0.875, 0.3008], ["Si", 0.0, 0.0, 0.2579], ["Si", 0.25, 0.25, 0.2579], ["Si", 0.0, 0.5, 0.2579], ["Si", 0.25, 0.75, 0.2579], ["Si", 0.5, 0.0, 0.2579], ["Si", 0.75, 0.25, 0.2579], ["Si", 0.5, 0.5, 0.2579], ["Si", 0.75, 0.75, 0.2579], ["Si", 0.125, 0.375, 0.2149], ["Si", 0.375, 0.125, 0.2149], ["Si", 0.125, 0.875, 0.2149], ["Si", 0.375, 0.625, 0.2149], ["Si", 0.625, 0.375, 0.2149], ["Si", 0.875, 0.125, 0.2149], ["Si", 0.625, 0.875, 0.2149], ["Si", 0.875, 0.625, 0.2149], ["Si", 0.0, 0.25, 0.1719], ["Si", 0.25, 0.0, 0.1719], ["Si", 0.0, 0.75, 0.1719], ["Si", 0.25, 0.5, 0.1719], ["Si", 0.5, 0.25, 0.1719], ["Si", 0.75, 0.0, 0.1719], ["Si", 0.5, 0.75, 0.1719], ["Si", 0.75, 0.5, 0.1719], ["Si", 0.125, 0.125, 0.1289], ["Si", 0.375, 0.375, 0.1289], ["Si", 0.125, 0.625, 0.1289], ["Si", 0.375, 0.875, 0.1289], ["Si", 0.625, 0.125, 0.1289], ["Si", 0.875, 0.375, 0.1289], ["Si", 0.625, 0.625, 0.1289], ["Si", 0.875, 0.875, 0.1289], ["Si", 0.0065, 0.9968, 0.0857], ["Si", 0.251, 0.2477, 0.0849], ["Si", 0.9989, 0.497, 0.0833], ["Si", 0.2512, 0.7438, 0.085], ["Si", 0.5094, 0.9966, 0.0881], ["Si", 0.7475, 0.2519, 0.0846], ["Si", 0.4972, 0.4993, 0.0856], ["Si", 0.7553, 0.7458, 0.0868], ["Si", 0.1318, 0.3792, 0.0372], ["Si", 0.3933, 0.1271, 0.0472], ["Si", 0.1408, 0.8791, 0.0416], ["Si", 0.366, 0.6104, 0.0399], ["Si", 0.6258, 0.3843, 0.0408], ["Si", 0.8628, 0.1089, 0.0436], ["Si", 0.6364, 0.8746, 0.0448], ["Si", 0.8714, 0.6227, 0.04], ["Si", 0.0023, 0.2291, 0.0097], ["Si", 0.3049, 0.9796, 0.0025], ["Si", 0.9971, 0.7633, 0.0044], ["Si", 0.2781, 0.4621, 0.9854], ["Si", 0.4955, 0.2633, 0.9998], ["Si", 0.7818, 0.9575, 0.9944], ["Si", 0.5008, 0.7495, 0.0094], ["Si", 0.7026, 0.5442, 0.9969], ["Si", 0.2032, 0.335, 0.6643], ["O", 0.6659, 0.745, 0.7378], ["Si", 0.9689, 0.1965, 0.9106], ["Si", 0.9839, 0.3493, 0.7148], ["O", 0.0942, 0.3354, 0.7965], ["N", 0.2675, 0.3847, 0.8491], ["N", 0.0094, 0.9862, 0.7891], ["O", 0.1332, 0.2894, 0.6221], ["Al", 0.6516, 0.291, 0.5603], ["O", 0.7316, 0.1898, 0.6782], ["N", 0.8187, 0.0258, 0.5226], ["O", 0.9244, 0.4314, 0.755], ["N", 0.5023, 0.9259, 0.7293], ["O", 0.6516, 0.3503, 0.8511], ["Si", 0.6046, 0.4875, 0.8514], ["N", 0.5706, 0.199, 0.5229], ["Al", 0.8553, 0.4051, 0.5065], ["Si", 0.4527, 0.8981, 0.6781], ["O", 0.8909, 0.5745, 0.6248], ["Al", 0.6026, 0.0683, 0.9228], ["N", 0.7038, 0.5965, 0.8747], ["O", 0.1147, 0.5741, 0.8061], ["Si", 0.4392, 0.6495, 0.5202], ["Al", 0.8111, 0.0684, 0.6564], ["Si", 0.8156, 0.4963, 0.6575], ["O", 0.3086, 0.4457, 0.6563], ["Si", 0.6463, 0.2811, 0.6519], ["N", 0.5016, 0.555, 0.7063], ["Si", 0.878, 0.9176, 0.4859], ["O", 0.3859, 0.8537, 0.5891], ["N", 0.0045, 0.1971, 0.7258], ["Si", 0.2926, 0.962, 0.576], ["N", 0.4114, 0.8647, 0.983], ["N", 0.6067, 0.8076, 0.832], ["Si", 0.7369, 0.7356, 0.8483], ["Si", 0.4253, 0.034, 0.7601], ["O", 0.9698, 0.5069, 0.9278], ["Al", 0.4565, 0.7699, 0.8507], ["N", 0.7909, 0.566, 0.5196], ["N", 0.7539, 0.59, 0.6947], ["Al", 0.3243, 0.5109, 0.8846], ["N", 0.3102, 0.6617, 0.8464], ["Al", 0.715, 0.1655, 0.4979], ["O", 0.0054, 0.1911, 0.9614], ["O", 0.2695, 0.0619, 0.9607], ["O", 0.3867, 0.0883, 0.5675], ["O", 0.6975, 0.4148, 0.6394], ["N", 0.7199, 0.8442, 0.4804], ["N", 0.4762, 0.0464, 0.8101], ["Si", 0.0899, 0.5908, 0.9302], ["O", 0.4602, 0.98, 0.9054], ["Al", 0.5828, 0.8854, 0.5102], ["O", 0.2975, 0.6196, 0.5285], ["O", 0.8971, 0.863, 0.9864], ["N", 0.0277, 0.6426, 0.5547], ["Si", 0.638, 0.5568, 0.5324], ["O", 0.2589, 0.8159, 0.9187], ["O", 0.1176, 0.4023, 0.6994], ["O", 0.4473, 0.7899, 0.5014], ["N", 0.053, 0.1395, 0.5481], ["Si", 0.6177, 0.6707, 0.6935], ["Si", 0.9578, 0.8629, 0.6921], ["O", 0.069, 0.6947, 0.966], ["N", 0.8497, 0.0564, 0.6009], ["Si", 0.781, 0.934, 0.5714], ["Al", 0.1551, 0.1171, 0.7166], ["Si", 0.8973, 0.1379, 0.555], ["N", 0.5294, 0.1739, 0.9573], ["N", 0.6949, 0.0672, 0.8679], ["Al", 0.1262, 0.1459, 0.5991], ["Al", 0.5282, 0.0674, 0.5967], ["N", 0.0217, 0.0155, 0.4725], ["O", 0.9227, 0.4674, 0.8396], ["N", 0.2331, 0.5231, 0.9358], ["Al", 0.9684, 0.7051, 0.6063], ["O", 0.8713, 0.906, 0.4307], ["Al", 0.893, 0.8616, 0.7842], ["Si", 0.2463, 0.6499, 0.795], ["N", 0.8173, 0.2695, 0.5437], ["O", 0.333, 0.8808, 0.8491], ["N", 0.8411, 0.7913, 0.5738], ["Si", 0.4428, 0.4446, 0.6759], ["Al", 0.4186, 0.1419, 0.5116], ["Al", 0.465, 0.5244, 0.7619], ["N", 0.1924, 0.0005, 0.6159], ["Si", 0.4205, 0.1683, 0.684], ["O", 0.9418, 0.7852, 0.4963], ["N", 0.2673, 0.2063, 0.6853], ["O", 0.8954, 0.3827, 0.6762], ["O", 0.2253, 0.7734, 0.7701], ["Al", 0.3639, 0.1859, 0.9447], ["Al", 0.3389, 0.9034, 0.4875], ["Si", 0.2165, 0.7835, 0.8704], ["O", 0.5581, 0.5288, 0.8046], ["Al", 0.7594, 0.2281, 0.8553], ["N", 0.4767, 0.0034, 0.48], ["O", 0.484, 0.7433, 0.9079], ["Al", 0.8211, 0.6637, 0.7429], ["Si", 0.1665, 0.8974, 0.6567], ["Si", 0.2205, 0.242, 0.8659], ["Si", 0.9414, 0.3652, 0.8022], ["Al", 0.3703, 0.0411, 0.8551], ["Si", 0.2004, 0.4357, 0.8046], ["Al", 0.9258, 0.1242, 0.7703], ["N", 0.9534, 0.0516, 0.8883], ["O", 0.7853, 0.2937, 0.4659], ["O", 0.4555, 0.1611, 0.7342], ["N", 0.3668, 0.3358, 0.9759], ["N", 0.8528, 0.7071, 0.8102], ["Al", 0.6781, 0.9093, 0.729], ["Si", 0.4013, 0.8558, 0.9302], ["Al", 0.5365, 0.7893, 0.5975], ["N", 0.8634, 0.2332, 0.8078], ["Si", 0.8893, 0.6898, 0.5334], ["O", 0.3054, 0.8555, 0.6741], ["Si", 0.1355, 0.0731, 0.506], ["O", 0.202, 0.1061, 0.8409], ["Si", 0.8112, 0.9821, 0.8958], ["N", 0.5264, 0.5509, 0.4885], ["N", 0.254, 0.1712, 0.485], ["N", 0.5023, 0.305, 0.6719], ["Al", 0.144, 0.9076, 0.7575], ["N", 0.2278, 0.9547, 0.5272], ["N", 0.8451, 0.2824, 0.9018], ["N", 0.6181, 0.9322, 0.5717], ["N", 0.1326, 0.6287, 0.4562], ["O", 0.3791, 0.3675, 0.4529], ["N", 0.7391, 0.9919, 0.9443], ["O", 0.615, 0.2082, 0.6073], ["N", 0.5519, 0.6672, 0.5583], ["O", 0.4919, 0.5071, 0.8886], ["O", 0.6595, 0.1225, 0.4416], ["O", 0.2661, 0.0275, 0.7544], ["N", 0.8142, 0.9378, 0.6902], ["Al", 0.5944, 0.6112, 0.9232], ["N", 0.9439, 0.7764, 0.7367], ["N", 0.0386, 0.8027, 0.6485], ["O", 0.6128, 0.4389, 0.5609], ["Al", 0.1435, 0.6307, 0.5153], ["O", 0.72, 0.4903, 0.9476], ["N", 0.3037, 0.5159, 0.773], ["Al", 0.8337, 0.4465, 0.9092], ["O", 0.0983, 0.2574, 0.893], ["O", 0.105, 0.8559, 0.8491], ["Al", 0.0614, 0.0092, 0.8452], ["O", 0.9885, 0.4439, 0.4794], ["N", 0.5949, 0.6528, 0.9794], ["O", 0.2693, 0.8462, 0.4454], ["O", 0.0903, 0.6593, 0.8825], ["Al", 0.9824, 0.6191, 0.8379], ["O", 0.7491, 0.9602, 0.779], ["N", 0.0945, 0.9591, 0.7022], ["O", 0.8134, 0.8385, 0.878], ["N", 0.5517, 0.7777, 0.6584], ["N", 0.472, 0.0445, 0.6534], ["Al", 0.6271, 0.9761, 0.8221], ["O", 0.3458, 0.1871, 0.889]]}, "definitions": "The barrier for holes is the channel's valence edge less the insulator's, and that for electrons is the insulator's conduction edge less the channel's. By our own rule, the glass's valence edge passes over one filled level for every 20 anions, which in oxides usually puts it 0.2 to 0.7 eV under the highest, and with nitrogen can put it further. Its conduction edge passes over up to as many empty levels that are spread over fewer than ten atoms.", "run_times": ["r²SCAN and HSE06 on the channel's crystal in our DFT code (8 atoms): 26 s on 16 vCPUs (Intel Xeon).", "melt, quench and vibrations of the glass with PET-MAD, 6 runs (125 atoms): 3,149 to 3,242 s each on 4 vCPUs (AMD EPYC).", "r²SCAN relaxation of the glass in our DFT code, 6 runs (125 atoms): 119 to 479 s each on 16 vCPUs (AMD EPYC).", "levels of the glass in our DFT code, once with HSE06 and twice with dielectric-dependent PBE0, 6 runs (125 atoms): 176 to 347 s each on 16 vCPUs (AMD EPYC, Intel Xeon).", "melt and quench of the insulator on the channel with PET-MAD, 10 runs (245 atoms): 767 to 2,510 s each on 16 vCPUs (AMD EPYC, Intel Xeon).", "r²SCAN relaxation of the stack in our DFT code, 10 runs (245 atoms): 85 to 285 s each on 16 vCPUs (AMD EPYC, Intel Xeon)."]}